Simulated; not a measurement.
{"formula": "Ge3(PO4)F3", "space_group": "P1", "property": "infrared spectrum", "method": {"name": "r²SCAN, from the harmonic vibrations at Γ and the Born charges", "program": "dft", "known_error": "In our tests of r²SCAN on 200 measured infrared and Raman lines of 41 crystals, half of the frequencies were within 1.6% and nine in ten within 7%, soft ones worst, but no intensity was compared with a measurement."}, "notes": ["By symmetry, the optical modes are 30A, seen in both Raman and infrared spectra.", "Only a few kinds of bond are examined in naming a mode's motion, so it may also stretch others.", "The lines are at their harmonic, transverse frequencies. Stability away from Γ wasn't calculated. Intensities are areas, averaged over directions and for a mole of the formula as it's written. A relative one has the largest as 100. Only the main shares of the kinetic energy are given.", "The remaining notes are on the crystal's structure and ground state.", "The gap in r²SCAN is typically 20 to 30% too narrow, by our tests."], "caution": "Some of these results are doubtful; see the notes after them.", "values": {"infrared_active_lines": 30, "strongest_line_cm-1": 1061, "its_intensity_km_per_mol": 1147, "total_intensity_km_per_mol": 7294, "highest_polar_longitudinal_frequency_cm-1": 1119, "lines": [{"frequency_cm-1": 56, "symmetry": "A", "relative_intensity": 1, "raman_active": true, "kinetic_energy": "O 34%, Ge 33%, F 29%"}, {"frequency_cm-1": 62, "symmetry": "A", "relative_intensity": 1, "raman_active": true, "kinetic_energy": "Ge 45%, F 30%, O 21%"}, {"frequency_cm-1": 70, "symmetry": "A", "relative_intensity": 2, "raman_active": true, "kinetic_energy": "F 44%, Ge 39%, O 15%"}, {"frequency_cm-1": 80, "symmetry": "A", "relative_intensity": 0, "raman_active": true, "kinetic_energy": "F 49%, Ge 48%"}, {"frequency_cm-1": 101, "symmetry": "A", "relative_intensity": 3, "raman_active": true, "kinetic_energy": "F 45%, Ge 44%"}, {"frequency_cm-1": 109, "symmetry": "A", "relative_intensity": 3, "raman_active": true, "kinetic_energy": "Ge 44%, O 33%, F 20%"}, {"frequency_cm-1": 141, "symmetry": "A", "relative_intensity": 4, "raman_active": true, "kinetic_energy": "Ge 32%, O 32%, F 30%"}, {"frequency_cm-1": 146, "symmetry": "A", "relative_intensity": 4, "raman_active": true, "kinetic_energy": "Ge 60%, O 20%, F 19%"}, {"frequency_cm-1": 149, "symmetry": "A", "relative_intensity": 5, "raman_active": true, "kinetic_energy": "Ge 67%, F 24%"}, {"frequency_cm-1": 183, "symmetry": "A", "relative_intensity": 7, "raman_active": true, "kinetic_energy": "F 36%, O 34%, Ge 23%"}, {"frequency_cm-1": 209, "symmetry": "A", "relative_intensity": 17, "raman_active": true, "kinetic_energy": "F 33%, Ge 32%, O 28%"}, {"frequency_cm-1": 225, "symmetry": "A", "relative_intensity": 6, "raman_active": true, "kinetic_energy": "F 82%"}, {"frequency_cm-1": 239, "symmetry": "A", "relative_intensity": 4, "raman_active": true, "kinetic_energy": "F 43%, Ge 28%, O 23%"}, {"frequency_cm-1": 256, "symmetry": "A", "relative_intensity": 8, "raman_active": true, "kinetic_energy": "F 46%, O 32%, Ge 21%"}, {"frequency_cm-1": 278, "symmetry": "A", "relative_intensity": 24, "raman_active": true, "kinetic_energy": "O 45%, F 31%, Ge 23%"}, {"frequency_cm-1": 290, "symmetry": "A", "relative_intensity": 3, "raman_active": true, "kinetic_energy": "Ge 41%, F 39%, O 18%"}, {"frequency_cm-1": 309, "symmetry": "A", "relative_intensity": 45, "raman_active": true, "kinetic_energy": "F 65%, Ge 18%, O 16%", "motion": "stretches Ge–F"}, {"frequency_cm-1": 339, "symmetry": "A", "relative_intensity": 59, "raman_active": true, "kinetic_energy": "O 41%, Ge 36%"}, {"frequency_cm-1": 378, "symmetry": "A", "relative_intensity": 8, "raman_active": true, "kinetic_energy": "F 40%, O 40%, Ge 18%", "motion": "stretches Ge–F"}, {"frequency_cm-1": 397, "symmetry": "A", "relative_intensity": 13, "raman_active": true, "kinetic_energy": "O 80%", "motion": "bends PO₄ groups"}, {"frequency_cm-1": 420, "symmetry": "A", "relative_intensity": 2, "raman_active": true, "kinetic_energy": "O 84%", "motion": "bends PO₄ groups"}, {"frequency_cm-1": 433, "symmetry": "A", "relative_intensity": 36, "raman_active": true, "kinetic_energy": "F 46%, O 38%", "motion": "stretches Ge–F"}, {"frequency_cm-1": 548, "symmetry": "A", "relative_intensity": 13, "raman_active": true, "kinetic_energy": "O 70%, P 27%", "motion": "bends PO₄ groups"}, {"frequency_cm-1": 557, "symmetry": "A", "relative_intensity": 24, "raman_active": true, "kinetic_energy": "F 71%, Ge 21%", "motion": "stretches Ge–F"}, {"frequency_cm-1": 590, "symmetry": "A", "relative_intensity": 3, "raman_active": true, "kinetic_energy": "O 61%, P 30%", "motion": "bends PO₄ groups"}, {"frequency_cm-1": 614, "symmetry": "A", "relative_intensity": 6, "raman_active": true, "kinetic_energy": "O 71%, P 26%", "motion": "bends PO₄ groups"}, {"frequency_cm-1": 969, "symmetry": "A", "relative_intensity": 74, "raman_active": true, "kinetic_energy": "O 66%, P 34%", "motion": "stretches P–O antisymmetrically"}, {"frequency_cm-1": 1001, "symmetry": "A", "relative_intensity": 61, "raman_active": true, "kinetic_energy": "O 91%", "motion": "stretches P–O"}, {"frequency_cm-1": 1040, "symmetry": "A", "relative_intensity": 100, "raman_active": true, "kinetic_energy": "O 61%, P 38%", "motion": "stretches P–O antisymmetrically"}, {"frequency_cm-1": 1061, "symmetry": "A", "relative_intensity": 100, "raman_active": true, "kinetic_energy": "O 61%, P 39%", "motion": "stretches P–O antisymmetrically"}]}, "structure": {"cell": {"a": 4.625, "b": 6.728, "c": 6.973, "alpha": 113.21, "beta": 104.53, "gamma": 102.87}, "sites": [["Ge", "1a", 0, 0, 0], ["Ge", "1a", 0.0281, 0.4015, 0.6592], ["Ge", "1a", 0.7539, 0.6857, 0.3051], ["P", "1a", 0.4536, -0.0039, 0.6116], ["O", "1a", 0.0987, 0.9638, 0.5747], ["O", "1a", 0.4508, 0.788, 0.4095], ["O", "1a", 0.6089, 0.9953, 0.8337], ["O", "1a", 0.6142, 0.2257, 0.62], ["F", "1a", 0.2047, 0.4433, 0.9397], ["F", "1a", 0.76, 0.8808, 0.1537], ["F", "1a", 0.8916, 0.6817, 0.7885]], "relaxed_in": "r²SCAN", "starting_structure": "a calculated one from the Alexandria database"}, "ground_state": {"method": "r²SCAN", "program": "dft", "energy_above_hull_meV_per_atom": 16, "magnetic_order": "none"}, "notes_on_the_results": {"notes": ["The second strongest line, at 1040 cm⁻¹, is 100% as strong as the strongest, so a small error could make them change places.", "The Born charges, as means over directions and each element's atoms, are 2.58 for Ge, 3.94 for P, −1.91 for O and −1.34 for F. A line's dipole needn't follow from the mean Born charges, since their principal values run from 2.15 to 3.09 for Ge, from −3.54 to −0.85 for O and from −3.15 to −0.50 for F."]}, "run_times": {"this_property": ["r²SCAN DFPT Γ-point phonons, permittivity and Born charges with their ground state (11 atoms, 60 k-points, further k-points of its own for the field's response): 37 s on 16 vCPUs (AMD EPYC)."]}}